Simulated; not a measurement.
{"film": "W", "face": "W(110)", "precursor": "WF6", "co_reactants": ["Al(CH3)3"], "about": "A calculated cycle of thermal atomic layer deposition (ALD), in growth on one face of the film itself, so it says nothing of nucleation on another material. Its values are calculated, and use a measurement only where they say so. The precursor and the process may never have been tried, and volatility wasn't calculated. * marks an adsorbed species, (g) a gas and (s) a solid. Formulas show which atoms are joined, and no multiple bonds.", "caveat": "In rev-vdW-DF2's tests of this slab with Cl, CO and an adatom, a finer k-mesh than the energies' moved an energy of adsorption by up to 0.04 eV (2.1%), a wider cell (where the site was the same) by 0.010 eV (0.5%), and more held layers by 0.02 eV (0.8%), where the percentages are of those energies' mean size.", "series": ["Thermal ALD on W(110) with Al(CH3)3, in which the metal's precursor changes", "Thermal ALD on W(110) from WF6, in which the co-reactant changes", "Thermal ALD from WF6 and Al(CH3)3, in which the film or its face changes"], "conditions": "WF6 at 10 Pa for 2 s, then Al(CH3)3 at 100 Pa for 10 s, each followed by 5 s in vacuum. Single Al(CH3)3 units are in equilibrium with larger molecules, which are taken to land as such units with no barrier.", "method": {"slab": "The slab was cut from the crystal at rev-vdW-DF2's lattice (a = 3.172 Å), and is 6.7 Å thick, with its lowest 50% of atoms held.", "dft": "Plane-wave PAW DFT in our DFT code. Each adsorbed fragment and each step was calculated alone on a slab about 11 to 14 Å wide. Learned potentials proposed poses and paths, and rev-vdW-DF2 gave the structures and the adsorbates' harmonic vibrations. r²SCAN+rVV10, optB88-vdW and RPBE are single points on those. optB88-vdW is close kin to rev-vdW-DF2, so their agreement shows little. RPBE has no dispersion, and can leave a molecule unbound on those structures, which acts as a false barrier to its landing, so its kinetics means little for bulky precursors.", "network": "The steps were listed by rule: the loss of each ligand, the scissions of small fragments, chosen transfers of H and of ligands, and the ways to volatile products. A step outside that list may be faster. A metal complex or silane that any of our cycles doses is taken only in the pose in which it lands, even where a step makes it on the face. Some have a form that is lower by 0.2 to about 2 eV, so such a step can be far too slow. No step here joins C* to C2*, which can matter. The co-reactant by itself runs on all this cycle's steps, which depend on the precursor's ligands, so its own deposit, and whether growth counts as self-limited, can differ greatly between cycles on one face.", "rates": "Harmonic transition-state theory, on the adsorbates' own modes less a saddle's lowest, with those under 50 cm⁻¹ raised to that, and ideal gases with their full entropy. There's no tunnelling, and equivalent paths count once. Diffusion and a molecule's landing in its adsorbed state are assumed to have no barrier. An atom joins or leaves a solid, with no barrier, as a bare adatom. On a flat face a lone one usually lies well above the solid, so the last ligand may leave more easily at a real step or island. A metal atom can also do so with one of the face's O, as at a kink, and in a further run with one halogen. Either can give etching, which may or may not be real. Where DFT's layers of a compound film's own elements, or of Al or Zn, gather into islands, atoms also pass straight between those and the solids, which can speed etching as well as growth, though a step's values are a lone adatom's. Other atoms first have to leave theirs.", "simulation": "Our own mean-field rate equations, with 15 sites a nm² and nothing fitted to measurements, ran from the clean face for up to 100 cycles. Residues can go on building up for thousands, so even a growth that isn't marked as still changing may later fall, or stop. By-products never return, one with a metal, Si or B but no C or H leaves no faster than its vapour pressure in that functional allows (where it isn't also a reactant, and the calculated solids and 100 Pa of O2 can make it up; RPBE's is often many powers of ten above the others', and can give false etching), and the face keeps its structure. In a cycle, residues stay on top and block the face, and a solid that their chemical potentials favour is only noted. The precursor was also run by itself, on the steps that all its cycles on this face share, and once more with its metal's carbides, nitrides, oxides and phosphides free to grow and one atomic layer of the film within reach. Any carbon of its own can also become graphite, with no barrier, in a third such run, and in no other. In those three its own O, and its N except on a nitride, are crowded as its other fragments are. No other solid has a surface of its own, so the model can miss the growth of an oxide that ends a real window. The cycles ended sooner only where they repeated exactly, or were very slow to integrate. Any others are marked as still changing if their deposit varied by over 5% plus 0.005 atoms a nm² in the last 30, unless they swing. A swing's mean can depend on the time steps. Bare foreign adatoms that are under 1e-20 a site name no solid, unless the face also holds islands of them, or bare carbon chains.", "crowding": "A fragment's binding weakens as in DFT's layers of it, or of one with the same two or more atoms other than H, and steeply beyond the densest, which a small cell can make too sharp for a large ligand. Any other, and NH3, is raised by the layer's spreading pressure times its van der Waals footprint, and if it's volatile by at most its binding. Any attraction in DFT's layers is left out, unless single atoms gather into islands. A gas with a calculated vapour pressure counts as volatile above 1e-4 Pa, a sharp switch that can itself start or stop the growth. Only this cycle's own layers lend their curves, so another cycle on this face may crowd the same fragment differently. A molecule that may lie on top of the layer takes almost no room, so one that evaporates slowly can pile up past a layer. A metal complex's saddle is raised as its reactants are, and any other by the mean of its two sides. There are no hydrogen bonds between unlike species, so NH3 and H2O are hindered too much. In 5678 of our rev-vdW-DF2 calculations of a fragment or a saddle in a layer of another, made after this rule was chosen, the mean rise was 0.52 eV, and 0.80 eV by this rule, whose mean error was 0.50 eV (77% of the rises' mean size). 40% of those layers were of O, CO, Cl or F, and 75% on pure metals. A full layer can jam, since a step's products need their whole size in it, which can give a false lack of growth. Growth can be very sensitive to those sizes: making one residue 7% smaller cut one cycle's a hundredfold, and giving fragments that differ only in H their own sizes, in place of one, moved some onsets by over 200 K, in several functionals alike. The model also assumes that H crowds only H, that bare metal atoms crowd only each other, that a co-reactant's own O, N, halogen, Si, B, Al or Zn species crowd only each other (but for O beside a halide or oxide precursor), and that all the rest crowd each other. In DFT's layers those groups do crowd each other. The assumption stands in for a real layer's defects and for reactions on top of it, so the groups' amounts can add up to more than a real face holds. One further run has a single group."}, "checks_against_measurements": ["This model missed our pass mark against published processes (70% of each outcome right, and temperatures within 50 K, better than guessing their median and 75% in order). So did an earlier version, whose cases guided its changes. It ran at its own doses, on flat faces, and is fitted to no case, but wasn't built blind to any. Growth counted, self-limited or not, at any temperature that the paper tried, unless one foreign solid stayed favoured. The figures are rev-vdW-DF2's. Its new cases are too few for a pass. Of 6 processes that grew the metal, it grew it in 3, but all of those are just old cases with one more dose. In 6 that grew an oxide or a nitride, it grew no metal, but nothing else either. For 7 precursors, its temperatures of decomposition were a mean 219 K from the published ones (42% of the absolute temperature; +162 K with its sign), or 120 K (23%; +40 K) if their carbon can become graphite, against 85 K for guessing their median. Many of the published ones are only upper bounds, and one is disputed. On the old cases, which are no test of the changes, it grew the metal in 19 of the 24 that did (RPBE in 4, and rev-vdW-DF2 in 2 if every adsorbate crowds every other), and wrongly in 3 of the 11 that didn't. It was off by 78 K (16%; +58 K) in 18 lowest reported temperatures of growth, against 47 K for guessing, and by 267 K (50%; +255 K) in 8 of decomposition, or 126 K (24%; +37 K) with graphite, against 86 K. Temperatures outside 50 to 650 °C count as those ends, and without graphite 9 of the 15 precursors didn't decompose below 650 °C. Most of the processes that grew the metal burn the ligands of Ru, Rh or Ir, and none confirms the model's growth from a chloride, or of a silicide or an aluminide.", "The model also missed our pass mark on published processes for Co, Cu, Ni, Pt, W and four nitrides, with no silicide or aluminide among them. They were listed beforehand, but the model was then changed after runs on closely related cycles, and a few weren't calculated. In rev-vdW-DF2 it grew the metal in 13 of 15 that did (7 if every adsorbate crowds every other, and 4 in RPBE), though two of those were only a Cu precursor's own decomposition. The count stayed at 13 until more of nitrogen's steps were added, which made it 14, but that came after these results had been seen, so the gain is no test. It grew the metal in just 2 of 12 more that had been set aside as poorer tests. It grew a conducting nitride in 2 of 10 that did, and only from 450 °C. Of 28 that gave an oxide, another nitride or nothing, it wrongly grew the conductor in 11 (4 with that crowding), and nothing in 14. With O₂ or O₃ as the only co-reactant, all 12 processes of Co, Cu, Ni and W really gave oxides, but it gave the metal in 7. It was off by a mean 122 K (23% of the absolute temperature; +89 K with its sign) in 11 lowest reported temperatures of growth, most of all on the nitrides, against 79 K for guessing their median. In 11 temperatures of decomposition, many only bounds and none on Cu or Ni, it was off by 264 K (51%; +264 K), or 135 K (26%; +84 K) with graphite, against 66 K. Those figures count as 650 °C the 2 that didn't grow below that, and the 7 that didn't decompose (1 with graphite).", "Against the tabulated enthalpies of 26 whole reactions of 12 precursors (halides, carbonyls and RuO₄), for each molecule of precursor, the mean absolute error was 1.57 eV (47% of the mean size) in rev-vdW-DF2, 1.59 (47%) in r²SCAN+rVV10, 1.94 (57%) in optB88-vdW and 1.76 (52%) in RPBE. Every one was too far uphill in every method, so the methods' spread doesn't show this error. VASP repeated three of them in all but RPBE, and was a further 0.05 to 0.36 eV uphill (2% to 13% of the error). In rev-vdW-DF2, 93 differences between them of over 0.3 eV (5.1 on average) were 15% off, and 95% had the right sign. So rev-vdW-DF2 missed our pass mark (0.5 eV and 15%). For 3 that burn two precursors' ligands, the mean absolute error was 5.53 eV (8.9% of the mean size) in rev-vdW-DF2, 4.46 (7.1%) in r²SCAN+rVV10, 5.67 (9.1%) in optB88-vdW and 4.88 (7.8%) in RPBE. So rev-vdW-DF2 missed our pass mark (the same).", "Against 15 barriers of small molecules on Ru, Rh, Ir and NiAl, derived from measurements (three are those of functionals that match molecular beams, one of them RPBE), the mean absolute error was 0.41 eV (46% of the mean size) in rev-vdW-DF2, 0.50 (55%) in r²SCAN+rVV10, 0.35 (39%) in optB88-vdW and 0.16 (18%) in RPBE. On average rev-vdW-DF2 put the 7 from the gas 0.56 eV (77%) too low, the 5 splittings on the surface 0.29 eV (31%) too low and the 3 recombinations 0.28 eV (22%) too high. In rev-vdW-DF2, 29 differences between them of over 0.2 eV (0.87 on average) were 58% off, and 86% had the right sign. So rev-vdW-DF2 missed our pass mark (0.2 eV and 25%, with differences under 50% off and 85% right in sign). RPBE met it. Trends between faces are barely tested. No measured case had a halogen, a precursor or a large ligand, or was on Mo or a silicide.", "Against 9 binding energies of H, O and small molecules on Ru, Rh and Ir, derived from measurements, the mean absolute error was 0.33 eV (29% of the mean size) in rev-vdW-DF2, 0.49 (43%) in r²SCAN+rVV10, 0.33 (29%) in optB88-vdW and 0.29 (25%) in RPBE. In rev-vdW-DF2, all of them were too strong. RPBE's error is mostly that of NH₃ and two alkanes, which it binds too weakly or not at all. In rev-vdW-DF2, 7 differences between them of over 0.2 eV (0.61 on average) were 25% off, and 100% had the right sign. So rev-vdW-DF2 missed our pass mark (0.2 eV and 25%, with differences under 50% off and 85% right in sign). Trends between faces are barely tested. No measured case had a halogen, a precursor or a large ligand, or was on Mo or a compound."], "this_network": {"fragments": 40, "steps": {"with a saddle": 44, "with no saddle on their lowest proposed path": 8, "with an estimated top": 8, "dropped, since a fragment of theirs falls apart by itself": 1}, "layers": 10}, "how_steps_are_given": "Each functional's list is the reaction energy and the barrier (electronic, in eV), and log10 of the rate constant per second at 200, 300 and 400 °C. All are for the bare face, and count from reactants that lie apart, so crowding changes them. A rate is the constant times each reactant's coverage, and a landing's is for one site at its dose's pressure. The bonds and the prefactor are rev-vdW-DF2's, and the prefactor goes with the electronic barrier at 300 °C. The lists of fastest steps rank only scissions, chosen transfers and desorption, and not additions or most other reverse steps, which may be faster.", "cycle": {"simulation": "rev-vdW-DF2's at 400 °C", "outcome": "no growth of W, with solid C favoured", "route": "A closed route for one unit of film, which doesn't run at any useful rate. It's pieced together from the commonest steps in any of that simulation's cycles, with a preference for taking up a co-reactant and for ordinary by-products.", "net": {"reaction": "WF6(g) + Al(CH3)3(g) → W(s) + AlF3(g) + 3/2 C2H4(g) + 3 HF(g)", "electronic energy, and free energy at 200, 300 and 400 °C with each gas at 1 bar, in eV": {"rev-vdW-DF2": [0.56, -1.65, -2.1, -2.54], "r²SCAN+rVV10": [0.88, -1.33, -1.77, -2.21], "optB88-vdW": [0.82, -1.39, -1.84, -2.28], "RPBE": [0.5, -1.71, -2.15, -2.59]}, "agreement": "The functionals agree on the sign at 300 °C, where they differ by up to 0.38 eV, or 19% of its mean size.", "by_other_methods": {"about": "Enthalpy at 298 K, partly from measurement. The gases and the solid's free atoms are in each method, in Gaussians, with rev-vdW-DF2's vibrations. The atoms condense by their elements' measured enthalpies of sublimation (CRC Handbook, 2000), and a compound forms from its elements in rev-vdW-DF2. It has no spin–orbit coupling, whose lowering of a heavy atom would put deposition further downhill. No rate or simulation uses it. Against the tabulated enthalpies of 12 reductions of gaseous halides and oxides by H₂, the mean absolute error was 0.46 eV (20% of the mean size) in ωB97M-V, 0.55 (23%) in ωB97M(2) and 0.35 (15%) in CCSD(T). So ωB97M-V missed our pass mark (0.5 eV and 15%). On the 26 reactions by which the slabs' methods were checked, the mean absolute error was 0.72 eV (21% of the mean size) in ωB97M-V, 0.85 (25%) in ωB97M(2) and 0.32 (9.4%) in CCSD(T). On the 3 that burn ligands, the mean absolute error was 1.68 eV (2.7% of the mean size) in ωB97M-V, 1.68 (2.7%) in ωB97M(2) and 0.32 (2.1%) in CCSD(T) (on the 1 that gave a value). No scored case had Rh or Ir.", "enthalpy_at_25_°C_eV": {"CCSD(T)": -0.77, "ωB97M-V": -0.47, "ωB97M(2)": -0.06}}}, "doses": [{"dose": "WF6", "sum": "WF6(g) → W(s) + 6 F*", "steps": [{"step": "WF6(g) → WF6*", "rev-vdW-DF2": [-1.14, 0.0, 3.7, 3.6, 3.6], "r²SCAN+rVV10": [-1.62, 0.0, 3.7, 3.6, 3.6], "optB88-vdW": [-1.32, 0.0, 3.7, 3.6, 3.6], "RPBE": [-0.17, 0.0, 2.7, 2.5, 2.5]}, {"step": "WF6* → WF5* + F*", "rev-vdW-DF2": [-1.99, 0.0, 13.0, 13.1, 13.1], "r²SCAN+rVV10": [-2.14, 0.0, 13.0, 13.1, 13.1], "optB88-vdW": [-1.86, 0.0, 13.0, 13.1, 13.1], "RPBE": [-1.49, 0.0, 12.4, 12.1, 12.0], "bonds_at_the_saddle": "W–F 2.18 Å", "log10_prefactor": 13.1}, {"step": "WF5* → WF4* + F*", "rev-vdW-DF2": [-0.54, 0.29, 9.2, 9.8, 10.1], "r²SCAN+rVV10": [-0.55, 0.28, 9.3, 9.9, 10.2], "optB88-vdW": [-0.55, 0.28, 9.3, 9.9, 10.2], "RPBE": [-0.55, 0.35, 8.5, 9.2, 9.6], "bonds_at_the_saddle": "W–F 2.09 Å", "log10_prefactor": 12.3}, {"step": "WF4* → WF3* + F*", "rev-vdW-DF2": [-0.26, 0.67, 5.8, 7.1, 7.9], "r²SCAN+rVV10": [-0.26, 0.74, 5.1, 6.5, 7.4], "optB88-vdW": [-0.24, 0.67, 5.8, 7.1, 7.9], "RPBE": [-0.27, 0.73, 5.3, 6.6, 7.5], "bonds_at_the_saddle": "W–F 2.48 Å", "log10_prefactor": 13.0}, {"step": "WF3* → WF2* + F*", "rev-vdW-DF2": [-0.03, 0.67, 6.2, 7.4, 8.3], "r²SCAN+rVV10": [-0.02, 0.72, 5.6, 6.9, 7.9], "optB88-vdW": [-0.03, 0.66, 6.3, 7.5, 8.4], "RPBE": [0.12, 0.59, 7.0, 8.1, 8.8], "bonds_at_the_saddle": "W–F 2.92 Å", "log10_prefactor": 13.3}, {"step": "WF2* → WF* + F*", "rev-vdW-DF2": [0.23, 0.71, 5.9, 7.2, 8.1], "r²SCAN+rVV10": [0.23, 0.79, 5.0, 6.5, 7.5], "optB88-vdW": [0.23, 0.71, 5.9, 7.2, 8.2], "RPBE": [0.08, 0.51, 8.1, 9.0, 9.7], "bonds_at_the_saddle": "W–F 2.59 Å", "log10_prefactor": 13.5}, {"step": "WF* → W* + F*", "rev-vdW-DF2": [0.62, 0.96, 2.4, 4.1, 5.4], "r²SCAN+rVV10": [0.65, 1.06, 1.3, 3.2, 4.6], "optB88-vdW": [0.61, 0.93, 2.6, 4.4, 5.6], "RPBE": [0.86, 1.13, 0.5, 2.6, 4.1], "bonds_at_the_saddle": "W–F 3.23 Å", "log10_prefactor": 12.5}, {"step": "W* → W(s)", "reaction_energy_eV": {"rev-vdW-DF2": -1.3, "r²SCAN+rVV10": -1.36, "optB88-vdW": -1.22, "RPBE": -1.2}}]}, {"dose": "Al(CH3)3", "sum": "Al(CH3)3(g) + 6 F* → AlF3(g) + 3/2 C2H4(g) + 3 HF(g)", "steps": [{"step": "Al(CH3)3(g) → Al(CH3)3*", "rev-vdW-DF2": [-1.88, 0.0, 5.0, 4.9, 4.9], "r²SCAN+rVV10": [-2.29, 0.0, 5.0, 4.9, 4.9], "optB88-vdW": [-1.76, 0.0, 5.0, 4.9, 4.9], "RPBE": [-0.6, 0.0, 5.0, 4.0, 3.3]}, {"step": "Al(CH3)3* → Al(CH3)2* + CH3*", "rev-vdW-DF2": [-0.66, 0.05, 12.3, 12.4, 12.5], "r²SCAN+rVV10": [-0.7, 0.08, 11.9, 12.2, 12.3], "optB88-vdW": [-0.6, 0.02, 12.6, 12.7, 12.8], "RPBE": [-0.79, 0.0, 13.0, 13.1, 13.1], "bonds_at_the_saddle": "Al–C 2.16 Å", "log10_prefactor": 12.9}, {"step": "Al(CH3)2* → Al(CH3)* + CH3*", "note": "Its lowest proposed path had no saddle. Any further barrier is the height of a pose on that path over the lowest one.", "rev-vdW-DF2": [-0.77, 0.0, 13.0, 13.1, 13.1], "r²SCAN+rVV10": [-0.89, 0.0, 13.0, 13.1, 13.1], "optB88-vdW": [-0.66, 0.0, 13.0, 13.1, 13.1], "RPBE": [-0.68, 0.0, 13.0, 13.1, 13.1], "log10_prefactor": 13.1}, {"step": "Al(CH3)* + F* → Al(CH3)F*", "rev-vdW-DF2": [-0.21, 0.22, 10.4, 10.8, 11.1], "r²SCAN+rVV10": [-0.19, 0.29, 9.7, 10.3, 10.6], "optB88-vdW": [-0.25, 0.21, 10.5, 11.0, 11.2], "RPBE": [-0.24, 0.17, 10.9, 11.3, 11.5], "bonds_at_the_saddle": "Al–F 3.17 Å", "log10_prefactor": 12.8}, {"step": "Al(CH3)F* + F* → Al(CH3)F2*", "rev-vdW-DF2": [-0.52, 0.11, 11.1, 11.3, 11.4], "r²SCAN+rVV10": [-0.54, 0.16, 10.5, 10.8, 11.0], "optB88-vdW": [-0.58, 0.08, 11.4, 11.5, 11.6], "RPBE": [-0.52, 0.04, 11.8, 11.9, 11.9], "bonds_at_the_saddle": "Al–F 3.01 Å", "log10_prefactor": 12.2}, {"step": "Al(CH3)F2* → AlF2* + CH3*", "note": "Its lowest proposed path had no saddle. Any further barrier is the height of a pose on that path over the lowest one.", "rev-vdW-DF2": [-0.36, 0.0, 13.0, 13.0, 12.9], "r²SCAN+rVV10": [-0.45, 0.0, 13.0, 13.1, 13.1], "optB88-vdW": [-0.2, 0.07, 11.9, 12.0, 12.0], "RPBE": [-0.21, 0.12, 11.4, 11.5, 11.6], "log10_prefactor": 13.0}, {"step": "AlF2* + F* → AlF3*", "rev-vdW-DF2": [-0.48, 0.1, 10.8, 11.0, 11.2], "r²SCAN+rVV10": [-0.51, 0.09, 10.9, 11.1, 11.2], "optB88-vdW": [-0.53, 0.09, 11.0, 11.2, 11.3], "RPBE": [-0.49, 0.14, 10.5, 10.7, 10.9], "bonds_at_the_saddle": "Al–F 3.28 Å", "log10_prefactor": 11.9}, {"step": "AlF3* → AlF3(g)", "rev-vdW-DF2": [1.97, 1.97, -3.8, -0.3, 2.2], "r²SCAN+rVV10": [2.36, 2.36, -7.9, -3.7, -0.7], "optB88-vdW": [2.0, 2.0, -4.1, -0.5, 1.9], "RPBE": [1.31, 1.31, 3.3, 5.6, 7.1], "log10_prefactor": 17.1}, {"step": "CH3* → CH2* + H*", "times": "3", "rev-vdW-DF2": [-0.43, 0.58, 8.4, 9.3, 10.0], "r²SCAN+rVV10": [-0.52, 0.62, 8.0, 8.9, 9.6], "optB88-vdW": [-0.39, 0.6, 8.1, 9.1, 9.7], "RPBE": [-0.39, 0.62, 8.0, 9.0, 9.7], "bonds_at_the_saddle": "C–H 1.69 Å", "log10_prefactor": 14.4}, {"step": "CH2* → CH* + H*", "times": "3", "rev-vdW-DF2": [-0.88, 0.18, 11.9, 12.1, 12.2], "r²SCAN+rVV10": [-1.08, 0.09, 12.8, 12.9, 12.9], "optB88-vdW": [-0.86, 0.22, 11.4, 11.7, 11.9], "RPBE": [-0.92, 0.15, 12.2, 12.3, 12.5], "bonds_at_the_saddle": "C–H 1.46 Å", "log10_prefactor": 13.7}, {"step": "2 CH* → C2H2*", "times": "3/2", "rev-vdW-DF2": [0.2, 1.28, -1.0, 1.4, 3.1], "r²SCAN+rVV10": [0.34, 1.43, -2.7, 0.0, 1.9], "optB88-vdW": [0.21, 1.29, -1.2, 1.3, 3.0], "RPBE": [0.24, 1.33, -1.6, 0.9, 2.7], "bonds_at_the_saddle": "C–C 1.97 Å", "log10_prefactor": 12.6}, {"step": "C2H2* + H* → CH2CH*", "times": "3/2", "rev-vdW-DF2": [1.31, 1.4, -2.4, 0.3, 2.2], "r²SCAN+rVV10": [1.52, 1.56, -4.1, -1.1, 1.0], "optB88-vdW": [1.26, 1.39, -2.2, 0.4, 2.3], "RPBE": [1.32, 1.41, -2.5, 0.2, 2.1], "bonds_at_the_saddle": "C–H 1.23 Å", "log10_prefactor": 12.6}, {"step": "CH2CH* + H* → C2H4*", "times": "3/2", "rev-vdW-DF2": [0.65, 0.96, 3.0, 4.8, 6.0], "r²SCAN+rVV10": [0.75, 1.08, 1.7, 3.7, 5.2], "optB88-vdW": [0.61, 0.95, 3.1, 4.8, 6.1], "RPBE": [0.62, 0.96, 2.9, 4.7, 6.0], "bonds_at_the_saddle": "C–H 1.65 Å", "log10_prefactor": 13.2}, {"step": "C2H4* → C2H4(g)", "times": "3/2", "rev-vdW-DF2": [1.88, 1.88, -3.1, 0.4, 2.8], "r²SCAN+rVV10": [2.23, 2.23, -6.9, -2.7, 0.2], "optB88-vdW": [1.7, 1.7, -1.3, 1.9, 4.1], "RPBE": [1.05, 1.05, 5.6, 7.6, 9.0], "log10_prefactor": 16.9}, {"step": "F* + H* → HF*", "times": "3", "rev-vdW-DF2": [1.61, 1.69, -4.2, -1.1, 1.1], "r²SCAN+rVV10": [1.81, 1.89, -6.3, -2.8, -0.4], "optB88-vdW": [1.64, 1.74, -4.6, -1.5, 0.8], "RPBE": [1.44, 1.58, -3.0, -0.1, 2.0], "bonds_at_the_saddle": "F–H 1.15 Å", "log10_prefactor": 13.8}, {"step": "HF* → HF(g)", "times": "3", "rev-vdW-DF2": [0.31, 0.31, 11.0, 11.5, 11.8], "r²SCAN+rVV10": [0.41, 0.41, 9.9, 10.6, 11.1], "optB88-vdW": [0.31, 0.31, 11.0, 11.5, 11.8], "RPBE": [0.04, 0.04, 13.0, 13.1, 13.1], "log10_prefactor": 14.2}]}]}, "competing_reactions": {"fastest_steps_of_each_reactant_and_ligand": {"WF6*": [{"step": "WF6* + Al(CH3)3* → Al(CH3)3F* + WF5*", "note": "Its lowest proposed path had no saddle. Any further barrier is the height of a pose on that path over the lowest one. In DFT further bonds parted beyond its top.", "rev-vdW-DF2": [-1.82, 0.0, 13.0, 13.1, 13.1], "r²SCAN+rVV10": [-1.88, 0.0, 13.0, 13.1, 13.1], "optB88-vdW": [-1.77, 0.0, 13.0, 13.1, 13.1], "RPBE": [-1.46, 0.05, 12.6, 12.7, 12.8], "log10_prefactor": 13.1}, {"step": "WF6* → WF5* + F*", "values": "as above"}, {"step": "WF6* + Al(CH3)2* → WF5* + Al(CH3)2F*", "note": "Its top isn't a converged saddle, but is held where a learned potential's was.", "rev-vdW-DF2": [-2.58, 0.0, 12.4, 12.2, 12.0], "r²SCAN+rVV10": [-2.78, 0.0, 12.0, 11.8, 11.7], "optB88-vdW": [-2.32, 0.0, 11.9, 11.7, 11.7], "RPBE": [-1.84, 0.56, 5.1, 6.2, 6.9], "log10_prefactor": 12.2}, {"step": "WF6* → WF6(g)", "rev-vdW-DF2": [1.14, 1.14, 3.7, 5.6, 7.0], "r²SCAN+rVV10": [1.62, 1.62, -1.5, 1.4, 3.4], "optB88-vdW": [1.32, 1.32, 1.8, 4.1, 5.7], "RPBE": [0.17, 0.17, 13.0, 13.1, 13.1], "log10_prefactor": 15.7}], "Al(CH3)3*": [{"step": "WF6* + Al(CH3)3* → Al(CH3)3F* + WF5*", "values": "as above"}, {"step": "Al(CH3)3* → Al(CH3)2* + CH3*", "values": "as above"}, {"step": "Al(CH3)3* → Al(CH3)3(g)", "rev-vdW-DF2": [1.88, 1.88, -0.7, 2.8, 5.2], "r²SCAN+rVV10": [2.29, 2.29, -5.1, -0.9, 2.1], "optB88-vdW": [1.76, 1.76, 0.6, 3.8, 6.1], "RPBE": [0.6, 0.6, 12.9, 13.1, 13.1], "log10_prefactor": 19.3}], "CH3*": [{"step": "CH3* → CH2* + H*", "values": "as above"}, {"step": "CH3* → CH3(g)", "rev-vdW-DF2": [2.71, 2.71, -11.5, -6.5, -3.1], "r²SCAN+rVV10": [2.76, 2.76, -11.9, -6.9, -3.4], "optB88-vdW": [2.58, 2.58, -10.0, -5.3, -2.1], "RPBE": [2.09, 2.09, -4.8, -1.1, 1.5], "log10_prefactor": 17.3}]}, "the_precursor_alone": {"about": "One dose and purge of the precursor on the clean face at 400 °C, in rev-vdW-DF2's simulation.", "gases_given_off_less_taken_up_per_nm2": {"WF6(g)": -2.4, "WF5(g)": 0.21}, "left_on_each_nm2": {"F*": 13}, "doubt": "For its gases to leave at 400 °C, the model's crowding has to weaken their binding: WF5's by at least 1.1 eV. On a real face they may stay, or react in another way.", "one_of_its_routes": "WF6(g) → W(s) + 6 F*", "steps": [{"step": "WF6(g) → WF6*", "values": "as above"}, {"step": "WF6* → WF5* + F*", "values": "as above"}, {"step": "WF5* → WF4* + F*", "values": "as above"}, {"step": "WF4* → WF3* + F*", "values": "as above"}, {"step": "WF3* → WF2* + F*", "values": "as above"}, {"step": "WF2* → WF* + F*", "values": "as above"}, {"step": "WF* → W* + F*", "values": "as above"}, {"step": "W* → W(s)", "values": "as above"}]}, "by_thermodynamics": {"about": "Each reactant's most favourable overall reaction by itself or with the film, whatever its rate, among the calculated solids and this network's gases, by rev-vdW-DF2's free energy at 300 °C.", "WF6": "none", "Al(CH3)3": {"reaction": "13/4 W(s) + Al(CH3)3(g) → 1/4 WAl4(s) + 3 WC(s) + 9/2 H2(g)", "electronic energy, and free energy at 200, 300 and 400 °C with each gas at 1 bar, in eV": {"rev-vdW-DF2": [-0.54, -2.71, -3.0, -3.29], "r²SCAN+rVV10": [-0.1, -2.28, -2.56, -2.85], "optB88-vdW": [-0.28, -2.45, -2.74, -3.03], "RPBE": [0.83, -1.34, -1.63, -1.92]}, "agreement": "The functionals agree on the sign at 300 °C, where they differ by up to 1.37 eV, or 55% of its mean size."}}, "decomposition_in_the_gas": {"method": "Single points in Gaussian bases in our DFT code, on PBE0-D3(BJ) structures, for the single steps that a search with the learned potential OrbMol-v2 found likeliest. Saddles have transition-state theory's rates, and bonds that break without one a ceiling, from rejoining at every collision. The rates are for 10 Pa of the vapour in 100 Pa of N2, and are forward ones alone, so less is lost where the products rejoin. Surfaces, chains and routes of several steps aren't counted, and can be far faster. Against 5 measured rates of silanes' and aluminium alkyls' eliminations at high pressure, the rates were off by a mean factor of 18.1 in ωB97M-V, 19.8 in PBE0-D3(BJ) and 86.0 in r²SCAN-D4. As free-energy barriers, in ωB97M-V, 8 differences between them of over 0.2 eV (0.68 on average) were 29% off, and 100% had the right sign. So ωB97M-V missed our pass mark (tenfold, with differences under 50% off and 85% right in sign). No transition metal's rate was checked, nor the slowing at low pressure. These rates aren't in the simulation.", "WF6": {"fastest_at_400_°C": "WF6 → WF5 + F", "log10 of a ceiling on the calculated channels' forward rate per second at 200, 300 and 400 °C": {"ωB97M-V": [-33.5, -24.4, -18.0], "PBE0-D3(BJ)": [-33.9, -24.7, -18.2], "r²SCAN-D4": [-38.8, -28.7, -21.6], "ωB97M(2)": [-34.9, -25.5, -18.9], "CCSD(T)": [-35.2, -25.7, -19.1]}}, "Al(CH3)3": {"fastest_at_400_°C": "Al(CH3)3 → Al(CH3)2 + CH3", "log10 of a ceiling on the calculated channels' forward rate per second at 200, 300 and 400 °C": {"ωB97M-V": [-21.6, -14.8, -9.9], "PBE0-D3(BJ)": [-18.9, -12.6, -8.1], "r²SCAN-D4": [-17.6, -11.4, -7.1], "ωB97M(2)": [-21.1, -14.3, -9.6], "CCSD(T)": [-20.3, -13.7, -9.0]}}}}, "simulated_growth": {"about": "Simulated every 25 °C. Growth is the metal's atoms a nm² in the last cycle, and counts from 0.15. It's unlimited, as in chemical vapour deposition, if it's over 30 or if a dose of the precursor by itself still deposits over a quarter as much after 200 to 1,900 s of it, on the shared steps, which lack any traps or routes that this cycle's add. That deposit may then still be changing, by tenfold or more. What one reactant deposits otherwise is named at about that share, and etching is a net loss of the metal. Such rates assume an endless supply of gas. Self-limited growth needn't be saturated, since the cycle may clear the residues that stop a reactant by itself. A window is where growth is self-limited, the metal's share of the deposit is within 9 at.% of the film's, the precursor doesn't go on depositing with its residues, and no foreign solid is named. One is named only if it's favoured at the end of every dose (in unlimited growth, of the precursor's), among the elements and the incomplete set of compounds, nearly all binary, that were calculated. The face also has to hold over one atom a nm² of each of its foreign elements, even if only in whole ligands, so a solid may be favoured within a window too. Of several, the one that gains most for each of its atoms is named, though another may be more stable. All four functionals put every checked deposition from a halide, a carbonyl or RuO4 too far uphill, by about half of its enthalpy's mean size, so a lack of growth, or etching, may be false even where they agree.", "rev-vdW-DF2": {"outcomes": {"50 to 650 °C": "no growth of W, with solid C favoured"}, "°C": [100, 150, 200, 250, 300, 350, 400], "W in a cycle": [0, 0, 0, 0, 0, 0, 0], "W from the precursor alone": [0, 0, 0, 0.028, 0.01, 0, 0], "at_400_°C_where_the_cycles_give_no_growth": {"left_on_each_nm2": {"Al(CH3)*": 7.1, "C2*": 7.0, "AlF*": 0.48, "Al*": 0.087}}}, "r²SCAN+rVV10": {"outcomes": {"50 to 650 °C": "no growth of W, with solid C favoured"}, "°C": [100, 150, 200, 250, 300, 350, 400], "W in a cycle": [0, 0, 0, 0, 0, 0, 0], "W from the precursor alone": [0, 0, 0, 0, 0.016, 0, 0], "at_400_°C_where_the_cycles_give_no_growth": {"left_on_each_nm2": {"Al(CH3)*": 8.8, "C2*": 7.0, "Al*": 1.2, "AlF*": 0.076}}}, "optB88-vdW": {"outcomes": {"50 to 650 °C": "no growth of W, with solid C favoured"}, "°C": [100, 150, 200, 250, 300, 350, 400], "W in a cycle": [0, 0, 0, 0, 0, 0, 0], "W from the precursor alone": [0, 0, 0, 0.028, 0, 0, 0], "at_400_°C_where_the_cycles_give_no_growth": {"left_on_each_nm2": {"C2*": 7.0, "Al(CH3)*": 2.7, "AlF*": 0.41, "Al(CH3)2*": 0.25}}}, "RPBE": {"outcomes": {"50 to 650 °C": "no growth of W, with solid C favoured"}, "°C": [100, 150, 200, 250, 300, 350, 400], "W in a cycle": [0, 0, 0, 0, 0, 0, 0], "W from the precursor alone": [0, 0, 0.0093, 0.0079, -0.041, -0.28, -1.3], "at_400_°C_where_the_cycles_give_no_growth": {"left_on_each_nm2": {"C2*": 7.0, "Al(CH3)*": 3.5, "Al*": 0.12}}}, "rev-vdW-DF2, if every adsorbate crowds every other": {"50 to 125 °C": "no growth of W, with solid WC favoured", "150 to 300 °C": "no growth of W, with solid AlF3 favoured", "325 °C": "no growth of W, with solid WC favoured", "350 to 650 °C": "no growth of W, with solid C favoured"}, "rev-vdW-DF2, if a metal atom can join or leave the film with one halogen, as at a kink": {"50 to 650 °C": "no growth of W, with solid C favoured"}}, "one_simulated_cycle": {"about": "Cycle 100 of rev-vdW-DF2's simulation at 400 °C, on each nm². Only the largest amounts are given.", "doses": [{"dose": "WF6", "gases_given_off_less_taken_up": {"CH3(g)": 0.0069}, "left_after_its_purge": {"Al(CH3)*": 7.1, "C2*": 7.0, "AlF*": 0.48, "Al*": 0.086}}, {"dose": "Al(CH3)3", "gases_given_off_less_taken_up": {"CH3(g)": 0.032, "Al(CH3)3(g)": -0.021}, "left_after_its_purge": {"Al(CH3)*": 7.1, "C2*": 7.0, "AlF*": 0.48, "Al*": 0.087}}], "atoms_still_piling_up_in_each_cycle": {"H": 0.058, "C": 0.019, "Al": 0.014}}, "simulated_window_up_to_400_°C": {"rev-vdW-DF2": "none", "r²SCAN+rVV10": "none", "optB88-vdW": "none", "RPBE": "none", "agreement": "No functional has one.", "rev-vdW-DF2, if every adsorbate crowds every other": "none", "rev-vdW-DF2, if a metal atom can join or leave the film with one halogen, as at a kink": "none"}}